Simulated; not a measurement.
{"formula": "Zn2As2O7", "space_group": "C2/m", "property": "Bader charges", "method": {"name": "r²SCAN, with Bader's analysis of the density", "program": "our DFT code", "known_error": "In our tests on over 100 crystals, our DFT code's and VASP's mean charges of an element differed by 0.01 e in the median, and by about 0.3 e at most, in perchlorates, where our DFT code's match a calculation with all the electrons."}, "notes": ["Sites are numbered by element in the order of the structure's list, and are given only where an element's atoms differ by 0.05 e or more.", "A Bader charge is not an oxidation state: in a salt it's usually smaller, and in an alloy it also counts how the atoms share the space.", "Our own script averages the atoms' charges, and gives any maximum of the density on a bond between two like atoms of a non-metal or metalloid to those atoms.", "The remaining notes are on the crystal's structure and ground state.", "The gap in r²SCAN is typically 20 to 30% too narrow, by our tests."], "structure": {"cell": {"a": 6.678, "b": 8.447, "c": 4.794, "beta": 104.77}, "sites": [["Zn", "4g", 0, 0.3079, 0], ["As", "4i", 0.2299, 0, 0.4036], ["O", "2c", 0, 0, 0.5], ["O", "4i", 0.4043, 0, 0.7265], ["O", "8j", 0.2309, 0.1656, 0.2121]], "relaxed_in": "r²SCAN", "starting_structure": "a calculated one from the Materials Project"}, "values": {"mean_charges_e": {"Zn": 1.45, "As": 2.9, "O": -1.24}, "charges_of_unlike_sites_e": {"O1": -1.31, "O2": -1.24, "O3": -1.23}, "mean_basin_volumes_Å3": {"Zn": 9.5, "As": 7.1, "O": 13.9}}, "ground_state": {"method": "r²SCAN", "program": "our DFT code", "energy_above_hull_meV_per_atom": 10, "magnetic_order": "none"}, "notes_on_the_results": {"notes": ["The remaining notes are on the crystal's structure and ground state.", "Another structure of this formula, a measured one (COD 2104874) in space group C2/c, lies 10 meV per atom below the crystal."]}, "run_times": {"this_property": ["Our DFT code, r²SCAN single point with Bader charges (11 atoms, 288 k-points): 22 s on 4 vCPUs (AMD EPYC)."]}}